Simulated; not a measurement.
{"formula": "La2CuRuO6", "space_group": "P-1", "property": "Bader charges", "method": {"name": "r²SCAN+U (U = 3 eV on Cu), with Bader's analysis of the density", "program": "our DFT code", "known_error": "In our tests on over 100 crystals, our DFT code's and VASP's mean charges of an element differed by 0.01 e in the median, and by about 0.3 e at most, in perchlorates, where our DFT code's match a calculation with all the electrons."}, "notes": ["A Bader charge is not an oxidation state: in a salt it's usually smaller, and in an alloy it also counts how the atoms share the space.", "Our own script averages the atoms' charges, and gives any maximum of the density on a bond between two like atoms of a non-metal or metalloid to those atoms.", "The remaining notes are on the crystal's structure and ground state.", "r²SCAN+U can choose the wrong magnetic order, or give one to a crystal that really has none.", "Where Cu is beyond divalent, the gap and the moments can be false: r²SCAN with a U gave both to LaCuO₃, whose films are paramagnetic metals (Wang et al., arXiv:2504.07369, 2025)."], "caution": "The crystal's structure or ground state is in some doubt; see the notes after the results.", "values": {"mean_charges_e": {"La": 2.15, "Cu": 1.17, "Ru": 1.83, "O": -1.22}, "mean_basin_volumes_Å3": {"La": 17.8, "Cu": 8.8, "Ru": 10.3, "O": 11.7}}, "structure": {"cell": {"a": 5.396, "b": 5.53, "c": 5.633, "alpha": 119.3, "beta": 116.95, "gamma": 90.16}, "sites": [["La", "2i", 0.2485, 0.7403, 0.5009], ["Cu", "1a", 0, 0, 0], ["Ru", "1e", 0.5, 0.5, 0], ["O", "2i", 0.1786, 0.6809, 0.8906], ["O", "2i", 0.2669, 0.1769, 0.5336], ["O", "2i", 0.3212, 0.2922, 0.1065]], "relaxed_in": "r²SCAN+U (U = 3 eV on Cu)", "starting_structure": "a calculated one from the Alexandria database"}, "ground_state": {"method": "r²SCAN+U", "program": "our DFT code", "energy_above_hull_meV_per_atom": 34, "magnetic_order": "antiferromagnetic"}, "notes_on_the_results": {"notes": ["The remaining notes are on the crystal's structure and ground state.", "The crystal's relaxation began in space group C2/m with 10 atoms in the primitive cell, and didn't keep that symmetry.", "Against the structure on which the magnetic orders were first compared, the lowest one's relaxation strains the crystal by up to 1.9% and shifts atoms by up to 0.12 Å.", "The crystal has moments on Ru, which has no U, and in our tests on such compounds the gap in r²SCAN+U was typically a third of HSE06's.", "The ground state leaves out spin–orbit coupling, which is strong on Ru, and can change or remove the moments, and with them the order and any gap."]}, "run_times": {"this_property": ["Our DFT code, r²SCAN+U single point with Bader charges (20 atoms, 432 k-points, spin-polarised): 2.9 min on 16 vCPUs (AMD EPYC)."]}}